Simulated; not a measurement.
{"formula": "CaTi3O7", "space_group": "Pnma", "property": "spin–orbit splittings at the band edges", "method": {"name": "r²SCAN with spin–orbit coupling", "program": "dft", "known_error": "In our tests on 11 semiconductors with no atom heavier than tellurium, r²SCAN's split-off energies were typically 5% under the measured ones (in Carrier and Wei, arXiv:cond-mat/0403409), while its gaps are usually too narrow, and its spin splittings have had only one test against measurement (Sakano et al., arXiv:1205.3005)."}, "notes": ["The bands, and so the gap, were made self-consistent with spin–orbit coupling, with no atom moved.", "The crystal has an inversion, which with time reversal keeps every level twofold, so no band's spins are split.", "Coordinates of k are in the reciprocal axes of the conventional cell.", "The remaining notes are on the crystal's structure and ground state.", "In a wide-gap oxide of Ti, V, Nb, Ta, Mo or W, the gap in r²SCAN is typically 0 to 15% below the measured edge of absorption, by our tests."], "values": {"r²SCAN_gap_without_the_coupling_eV": 3.32, "r²SCAN_gap_with_the_coupling_eV": 3.32, "valence_top_at": "zone-boundary point k = (0.5, 0, 0)", "conduction_bottom_at": "Γ", "valence_spin_splitting_meV": 0, "valence_spin_splitting_coefficient_α_eV_Å": 0, "conduction_spin_splitting_meV": 0, "conduction_spin_splitting_coefficient_α_eV_Å": 0}, "structure": {"cell": {"a": 10.282, "b": 10.553, "c": 5.375}, "sites": [["Ca", "4c", 0.0783, 0.25, 0.1924], ["Ti", "4c", 0.2939, 0.25, 0.7075], ["Ti", "8d", 0.1859, 0.5211, 0.7163], ["O", "4c", 0.4564, 0.25, 0.6892], ["O", "8d", 0.0314, 0.5667, 0.7351], ["O", "8d", 0.227, 0.1209, 0.4741], ["O", "8d", 0.2326, 0.1206, 0.9516]], "relaxed_in": "r²SCAN", "starting_structure": "a calculated one from the Materials Project"}, "ground_state": {"method": "r²SCAN", "program": "dft", "energy_above_hull_meV_per_atom": 92, "magnetic_order": "none"}, "notes_on_the_results": {"notes": ["Without the coupling, neither edge is a threefold level that lies clear of the other bands, so no split-off energy is given."]}, "run_times": {"this_property": ["r²SCAN+SOC single point with band energies (44 atoms, 24 k-points, with a search for the band edges over many further k-points): 1.7 min on 16 vCPUs (Intel Xeon)."]}}